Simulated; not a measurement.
{"formula": "Ba3FeS5", "space_group": "Pnma", "property": "orbital make-up of the electronic states", "method": {"name": "r²SCAN+rVV10, with Löwdin's projections of the states", "program": "our DFT code", "known_error": "In our tests on 61 crystals, our DFT code and VASP agreed within 0.05 eV on a centre and 1 point on a share nine times in ten, but another choice of orbitals often changes a share by 10 to 60% of itself, and typically moves a centre by 0.1 eV, or by 0.3 for an early metal's d and 0.7 for a metal's p."}, "notes": ["Our DFT code projects the states on free atoms' orbitals, made orthogonal by Löwdin's method, and our own script averages over energy, so counts and shares are approximate.", "A shell's centre is the mean energy of the middle 80% of its filled states, over all its element's atoms, and its marks are the means around their 10% and 90% points. Its count includes its share of the bonds, so a formally empty shell has one too.", "Energies are from the Fermi level, and states are counted down to −12 eV, or −17 for Ba 5p and S 3p. A shell may have gaps between its marks, so its centre is a mean and needn't be a level. Weight in a distant band can pull a mark far out, and the centre too.", "Densities of states are of both spins, and are converged to about 5%, except beside narrow peaks and in dips. Those at the Fermi level are averaged over about 0.1 eV, so beside a steep edge they take in its tail.", "The rest of the states lies in shells that aren't named, such as most elements' outer s, or in no orbital, as between the atoms. Most metals' empty p shells aren't projected on, so their neighbours' counts and shares take in part of that weight.", "The empty d shell of Ba is projected on for the shares, and not for the counts.", "The d shell of Ba is wide enough to take in part of the neighbours' states, so its weight at the Fermi level can be too high.", "These states are calculated without spin–orbit coupling, which would split Ba 5p.", "The remaining notes are on the crystal's structure and ground state.", "Without a U, r²SCAN+rVV10 can turn an insulating sulfide or selenide with moments into a metal, as r²SCAN did GaV₄S₈ in our tests, though most such metals had no gap in HSE06 either.", "r²SCAN+rVV10 can give a metal moments that are too large, or that the real one lacks, and can choose the wrong order."], "caution": "The crystal's structure or ground state is in some doubt; see the notes after the results.", "structure": {"cell": {"a": 11.798, "b": 9.639, "c": 8.462}, "sites": [["Ba", "4c", 0.0205, 0.25, 0.0981], ["Ba", "8d", 0.1797, 0.0177, 0.5838], ["Fe", "4c", 0.4056, 0.25, 0.8082], ["S", "4c", 0.2229, 0.25, 0.8599], ["S", "4c", 0.2597, 0.25, 0.3216], ["S", "4c", 0.5019, 0.25, 0.0272], ["S", "8d", 0.0538, 0.5543, 0.1907]], "relaxed_in": "r²SCAN+rVV10", "starting_structure": "a calculated one from the Materials Project"}, "values": {"filled_shells": {"Ba 5p": {"electrons_per_atom": 6.0, "centre_eV": -12.25, "lower_mark_eV": -13.1, "upper_mark_eV": -11.2}, "Fe 3d": {"electrons_per_atom": 6.3, "centre_eV": -3.9, "lower_mark_eV": -4.9, "upper_mark_eV": -1.3}, "S 3p": {"electrons_per_atom": 5.1, "centre_eV": -2.04, "lower_mark_eV": -3.9, "upper_mark_eV": -0.7}}, "states_at_the_fermi_level_per_eV_per_atom": 0.24, "mean_states_per_eV_per_atom_in_ranges_from_the_fermi_level": {"−1.5 to 0 eV": 0.79, "−0.3 to 0 eV": 0.36, "0 to 0.3 eV": 0.27, "0 to 1.5 eV": 0.27}, "shares_at_the_fermi_level_percent": {"S 3p": 77, "Fe 3d": 14, "Ba 5d": 5, "the rest": 4}, "states_at_the_fermi_level_per_eV_per_atom_of_its_element": {"Ba 5d": 0.036, "Fe 3d": 0.31, "S 3p": 0.33}}, "ground_state": {"method": "r²SCAN+rVV10", "program": "our DFT code", "energy_above_hull_meV_per_atom": 16, "magnetic_order": "ferromagnetic"}, "notes_on_the_results": {"notes": ["Within 1.5 eV of the Fermi level the density of states, per eV and atom and averaged over about 0.1 eV, is highest (1.30) at −0.85 eV. It stays above half of that from −2.38 to −0.58 eV. Unaveraged, it is under 0.002, as in a gap or a very light band, from about +0.54 to +1.04 eV.", "The remaining notes are on the crystal's structure and ground state.", "Learned potentials relaxed some other structures of this formula and put them higher, and DFT didn't calculate them, so one may still be lower.", "The ground state's Fermi level lies about 0.5 eV below a gap of about 0.6 eV, with 4 holes between them for every 36 atoms."]}, "run_times": {"this_property": ["Our DFT code, r²SCAN+rVV10 single point with density of states, 2 runs (36 atoms, 60 k-points, 336-point k-mesh for the density of states, spin-polarised): 15 to 17 min each on 16 vCPUs (AMD EPYC).", "Of these, the runs added for the analysis of the shells (methods run: r²SCAN+rVV10) used 4.6 vCPU-hours.", "Of these, the runs added for the analysis of the Fermi level (methods run: r²SCAN+rVV10) used 4.1 vCPU-hours.", "A calculation may also rest on runs that weren't added for it."]}}